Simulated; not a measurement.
{"formula": "FeGeS", "space_group": "P2_1/c", "property": "orbital make-up of the electronic states", "method": {"name": "r²SCAN, with Löwdin's projections of the states", "program": "our DFT code", "known_error": "In our tests on 61 crystals, our DFT code and VASP agreed within 0.05 eV on a centre and 1 point on a share nine times in ten, but another choice of orbitals often changes a share by 10 to 60% of itself, and typically moves a centre by 0.1 eV, or by 0.3 for an early metal's d and 0.7 for a metal's p."}, "notes": ["Our DFT code projects the states on free atoms' orbitals, made orthogonal by Löwdin's method, and our own script averages over energy, so counts and shares are approximate.", "A shell's centre is the mean energy of the middle 80% of its filled states, over all its element's atoms, and its marks are the means around their 10% and 90% points. Its count includes its share of the bonds, so a formally empty shell has one too.", "Energies are from the valence-band top, and states are counted down to −12 eV, or −17 for Ge 4s, Ge 4p and S 3p. A shell may have gaps between its marks, so its centre is a mean and needn't be a level. Weight in a distant band can pull a mark far out, and the centre too.", "The shares of the highest filled and the lowest empty state are means over any states that are degenerate with them. Those within 0.3 eV can differ, since a flatter band nearby can outweigh that state.", "The rest of the states lies in shells that aren't named, such as most elements' outer s, or in no orbital, as between the atoms. Most metals' empty p shells aren't projected on, so their neighbours' counts and shares take in part of that weight."], "structure": {"cell": {"a": 5.644, "b": 5.826, "c": 5.816, "beta": 118.6}, "sites": [["Fe", "4e", 0.2299, 0.0118, 0.4905], ["Ge", "4e", 0.3398, 0.6491, 0.6786], ["S", "4e", 0.1583, 0.1249, 0.8181]], "relaxed_in": "r²SCAN", "starting_structure": "a calculated one from the Alexandria database"}, "values": {"filled_shells": {"Fe 3d": {"electrons_per_atom": 7.0, "centre_eV": -1.4, "lower_mark_eV": -4.3, "upper_mark_eV": -0.3}, "Ge 4s": {"electrons_per_atom": 1.6, "centre_eV": -7.92, "lower_mark_eV": -10.8, "upper_mark_eV": -3.3}, "Ge 4p": {"electrons_per_atom": 2.5, "centre_eV": -3.45, "lower_mark_eV": null, "upper_mark_eV": -0.7}, "S 3p": {"electrons_per_atom": 4.3, "centre_eV": -4.67, "lower_mark_eV": -7.8, "upper_mark_eV": -1.9}}, "shares_within_0.3_eV_of_the_valence_band_top_percent": {"Fe 3d": 79, "Ge 4p": 10, "S 3p": 8, "Ge 4s": 1, "the rest": 3}, "shares_within_0.3_eV_of_the_conduction_band_bottom_percent": {"Fe 3d": 79, "S 3p": 10, "Ge 4p": 8, "Ge 4s": 1, "the rest": 2}, "shares_of_the_highest_filled_state_percent": {"Fe 3d": 77, "Ge 4p": 11, "S 3p": 10, "the rest": 2}, "shares_of_the_lowest_empty_state_percent": {"Fe 3d": 78, "Ge 4p": 11, "S 3p": 9, "the rest": 2}}, "ground_state": {"method": "r²SCAN", "program": "our DFT code", "energy_above_hull_meV_per_atom": 185, "magnetic_order": "none"}, "notes_on_the_results": {"notes": ["Part of Ge 4p lies far down, among the s bands, which pull its lower mark down to −10.3 eV, so that isn't given as a value.", "The remaining notes are on the crystal's structure and ground state.", "At its size, the gap in r²SCAN is typically 20 to 40% too narrow, by our tests, and can be under half the real one."]}, "run_times": {"this_property": ["Our DFT code, r²SCAN single point with density of states (12 atoms, 180 k-points, 1,210-point k-mesh for the density of states): 35 s on 16 vCPUs (AMD EPYC)."]}}